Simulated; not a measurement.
{"formula": "K3CeBr6", "space_group": "P2_1/c", "property": "Bader charges", "method": {"name": "r²SCAN+U (U = 1 eV on Ce), with Bader's analysis of the density", "program": "our DFT code", "known_error": "In our tests on over 100 crystals, our DFT code's and VASP's mean charges of an element differed by 0.01 e in the median, and by about 0.3 e at most, in perchlorates, where our DFT code's match a calculation with all the electrons."}, "notes": ["A Bader charge is not an oxidation state: in a salt it's usually smaller, and in an alloy it also counts how the atoms share the space.", "Our own script averages the atoms' charges, and gives any maximum of the density on a bond between two like atoms of a non-metal or metalloid to those atoms.", "The remaining notes are on the crystal's structure and ground state.", "In our tests on UO₂, CeO₂ and CeF₃, the gap in r²SCAN+U was about 1 to 3 eV too narrow (against the measured gaps in Chen and Kaltsoyannis, J. Phys. Chem. C 126, 11426, 2022; Lukens et al., Chemical Science, 2023; and Itoh et al., Journal of Luminescence, 2009).", "r²SCAN+U can choose the wrong magnetic order, or give one to a crystal that really has none."], "caution": "The crystal's structure or ground state is in some doubt; see the notes after the results.", "values": {"mean_charges_e": {"K": 0.86, "Ce": 2.0, "Br": -0.76}, "mean_basin_volumes_Å3": {"K": 23.0, "Ce": 21.0, "Br": 46.5}}, "structure": {"cell": {"a": 7.799, "b": 8.484, "c": 13.529, "beta": 123.06}, "sites": [["K", "2a", 0, 0, 0], ["K", "4e", 0.2071, 0.0862, 0.7419], ["Ce", "2d", 0.5, 0, 0.5], ["Br", "4e", 0.1354, 0.177, 0.4395], ["Br", "4e", 0.2546, 0.7108, 0.4204], ["Br", "4e", 0.405, 0.0612, 0.2626]], "relaxed_in": "r²SCAN+U (U = 1 eV on Ce)", "starting_structure": "a calculated one from the Alexandria database"}, "ground_state": {"method": "r²SCAN+U", "program": "our DFT code", "energy_above_hull_meV_per_atom": 20, "magnetic_order": "ferromagnetic", "kind_of_order_is_decided_in_this_method": false}, "notes_on_the_results": {"notes": ["The remaining notes are on the crystal's structure and ground state.", "The magnetic order is undecided, since the lowest states are too close to rank with confidence. The spins lie 7.8 Å or more apart and hardly couple, so they would be paramagnetic at all but the lowest temperatures."]}, "run_times": {"this_property": ["Our DFT code, r²SCAN+U single point with Bader charges (20 atoms, 60 k-points, spin-polarised): 88 s on 16 vCPUs (Intel Xeon)."]}}